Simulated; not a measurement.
{"formula": "Ce3Al", "space_group": "Pm-3m", "property": "relaxed structure and formation energy", "method": {"name": "r²SCAN", "program": "dft", "known_error": "On alloys and other crystals with few anions or none in our tests, it missed measured formation enthalpies by 0.05 eV per atom and volumes by 1.5% on average."}, "notes": ["A learned potential took the relaxation's first steps, and DFT finished it. No distortion of lower symmetry was looked for, except any that an order of spins or orbitals brings, so the crystal may be unstable against one.", "The hull is built from a list of measured and predicted phases of these elements, in the same method. Most of those were relaxed by a learned potential and then loosely by DFT, which in a few left the potential's cell as it was.", "The states at the Fermi level are averaged over about 0.1 eV.", "The formation energy is relative to fcc Ce and fcc Al.", "r²SCAN leaves the 4f electron of trivalent Ce at the Fermi level, which can make an insulator a metal. A partly filled 4f shell has several states in r²SCAN, and a calculation can end in one that is up to 0.1 eV per atom above the lowest.", "r²SCAN can give a metal moments that are too large, or that the real one lacks, and can choose the wrong order.", "The moment on Ce is the spin alone, without the orbital moment, which opposes the spin and is usually larger."], "structure": {"cell": {"a": 4.742}, "sites": [["Ce", "3c", 0, 0.5, 0.5], ["Al", "1a", 0, 0, 0]], "relaxed_in": "r²SCAN", "before_relaxation": {"source": "a calculated one from the Materials Project", "space_group": "Pm-3m", "cell": {"a": 4.734}, "sites": [["Ce", "3c", 0, 0.5, 0.5], ["Al", "1a", 0, 0, 0]]}}, "values": {"formation_energy_eV_per_atom": -0.229, "energy_above_hull_meV_per_atom": 0, "cohesive_energy_eV_per_atom": 4.11, "band_gap_eV": 0.0, "states_at_fermi_level_per_eV_per_atom": 1.62, "unenhanced_sommerfeld_coefficient_mJ_per_K2_per_mol_of_atoms": 3.81, "density_g_per_cm3": 6.97, "volume_Å3_per_atom": 26.66, "magnetic_order": "ferromagnetic", "kind_of_order_is_decided_in_this_method": true, "net_moment_μB_per_formula_unit": 3.84, "dimensions_of_bonding": 3, "is_polar": false, "nearest_neighbours_Å": {"Ce–Al": 3.35, "Ce–Ce": 3.35}, "neighbours": {"Ce": "8 Ce at 3.35 Å and 4 Al at 3.35 Å [cuboctahedron]", "Al": "12 Ce at 3.35 Å [cuboctahedron]"}, "lowest_mixture_of_other_formulas": [{"formula": "Ce17Al12", "space_group": "I-43m", "share_of_atoms": 0.604, "formation_energy_eV_per_atom": -0.352, "structure_is_by_analogy": true}, {"formula": "Ce", "share_of_atoms": 0.396}], "energy_above_that_mixture_meV_per_atom": -16}, "measured": ["The measured melting point is 928 K, from the phase diagram (assessed by the Alloy Phase Diagram Program).", "Measured on Ce3Al (α, Ni3Sn type, P63/mmc): Sommerfeld coefficient 63.8 mJ/(K²·mol of atoms) (high-temperature value, above magnetic order, specific heat).", "Measured on Ce3Al (α, Ni3Sn type, P63/mmc): band gap 0 eV (a metal, no gap).", "Measured on Ce3Al (hexagonal, P63/mmc): density 6.342 g/cm³ (X-ray density).", "Measured on Ce3Al (P63/mmc): formation enthalpy -108 kJ/mol (powder, 300 K, direct isoperibol calorimetry).", "Measured on Ce3Al (P63/mmc): formation enthalpy -22 kcal/mol (298 K).", "Measured on Ce3Al (P63/mmc): volume 29.27 Å³/atom (diffraction)."], "notes_on_the_results": {"notes": ["Another structure of this formula, one from the Materials Project in space group P2_1/m, lies 11 meV per atom above the crystal.", "The relaxed crystal is itself among the listed phases, one from the Materials Project, and the Materials Project or the COD lists a sample in its space group."]}, "run_times": {"relaxation_and_ground_state": ["r²SCAN single point, 9 runs: from 7 s (4 atoms, 500 k-points, light settings) to 1.7 min (8 atoms, 6×6×6 k-mesh, spin-polarised, light settings) on 4 vCPUs (AMD EPYC), summing to 6.3 min.", "r²SCAN single point (16 atoms, 108 k-points, spin-polarised, light settings): 36 s on 16 vCPUs (AMD EPYC).", "r²SCAN relaxation (4 atoms, 500 k-points, spin-polarised, 5 steps): 65 s on 4 vCPUs (AMD EPYC).", "r²SCAN relaxation, 2 runs (spin-polarised): 43 s (4 atoms, 2,048 k-points, 3 steps) and 53 s (8 atoms, 192 k-points, 4 steps) on 16 vCPUs (AMD EPYC).", "r²SCAN single point with band energies (4 atoms, 2,048 k-points, bands at 85 k-points, spin-polarised): 54 s on 4 vCPUs (AMD EPYC).", "Together these used 69 vCPU-minutes."]}}